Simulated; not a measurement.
{"material": "HfO2 with Gd on 12.5% of the cation sites and Ta on 12.5% of the cation sites, stress-free", "series": ["Fluorite oxides with 4 Gd on cation sites and 4 Ta on cation sites, in a cell of 32 formula units, stress-free: the host changes", "HfO2 with 4 X on cation sites and 4 Ta on cation sites, in a cell of 32 formula units, stress-free: the element X changes", "HfO2 with n Gd on cation sites and n Ta on cation sites, in a cell of 32 formula units, stress-free: the number n changes"], "method": "Plane-wave PAW DFT in our DFT code, with static nuclei, in a neutral periodic cell of 32 formula units, Hf24Gd4Ta4O64. Structures were searched with the learned potential PET-MAD, which also proposed the steps, and relaxed on r²SCAN+rVV10's forces at the k-point (¼, ¼, ¼). Values in r²SCAN, PBEsol and LDA are each relaxed again in that functional, on its own lattice, and HSE06's are single points on the r²SCAN+rVV10 structures. Energies, gaps and charges are taken on four k-points that include Γ, after a search for lower electronic states, which also tries spin in the main method, and in the others if the gap is narrow. A gap is between the last filled and the first empty level there, a defect's included. The smooth cutoff is centred at 570 eV, or 510 eV in HSE06. The cell's edges are free and its angles held. The polar phase's long axis is a, its polar and spacer layers alternate along b, and its polar axis is c. Space groups are those of the pure oxides. The starting state was tested for a plateau by relaxing its atoms further, towards 0.001 eV/Å, and then its cell if they moved, and any fall of over 0.5 meV per formula unit was kept. The reversed states and any minimum on a route weren't tested so. The cations are in one fixed quasi-random arrangement. The 4f shell of Gd is held in the core. Coordinations are Hoppe's effective ones, with their weighted bond lengths. The dopants' and vacancies' sites aren't searched again in the reversed state, so it can differ in energy. Uniform reversal is a climbing elastic band on which the rows of anions along c are held in step, as is the ions' net shift along a and b. The atoms are otherwise free. A barrier is its top over the starting state. That top wasn't tested for a second unstable direction, so a lower way may lie beside it. The polarisation is half the charge that a reversal moves along c, by Berry phases. Those phases, and the images' and the reversed state's energies, are at (¼, ¼, ¼). The steepest slope is the field along c at which the band's own path would run downhill throughout. Nothing is relaxed in a field, so it only estimates the intrinsic coercive field. Real films switch by nuclei and moving walls, at lower fields. The free path holds no atoms, and its barrier depends on the cell's size. It was searched with PET-MAD, on which its way between the saddles rests. The other methods have only the saddle that is highest in the main one.", "known_errors": ["The checks against measurements give mean differences, for r²SCAN+rVV10 unless another method is named. Our marks were set beforehand. A value's is in brackets, and changes between compositions or stresses have to be within 50% of their size, with 80% going the right way.", "The polarisation by the tetragonal route, against spontaneous ones inferred from Y-doped HfO2 films: 12% off on 3 values (mark 20%). This met our marks.", "That polarisation, against √3 times the remanent one of (111) HfO2 films with Ce, Y or Zr: 2.1 times as large on 5 values (mark 20%); the changes are 46% off; 2 of 2 go the right way. This missed our marks. A remanent value counts only the part of a film that is polar and switches.", "The steepest slope of a uniform reversal's energy against its polarisation, on the route where it's least, against the coercive fields along c of (111) HfO2 films with Ce, Y or Zr: 7.7 times as large on 5 values (mark 50%). This missed our marks. Films switch by nuclei and moving walls.", "Barriers have no measured values. Other dopants weren't checked, nor the effects of vacancies or strain.", "VASP's r²SCAN+rVV10 differs by 4% on 22 barriers (of 74 meV per formula unit on average).", "In undoped crystals, on 24 barriers (of 106 meV per formula unit on average), the differences from the RPA are 5% for r²SCAN+rVV10, 7% for r²SCAN, 5% for PBEsol, 9% for LDA and 12% for HSE06.", "The free path is searched twice, the second time harder, and the lower sound one is kept. ", "Our DFT code warns that the Berry phases' mesh is coarse, but 2×2×4 k-points changed 15 polarisations by 0.3% at most.", "Another quasi-random arrangement of the dopants changed 48 uniform barriers by 11% on average, and 37 meV per formula unit at most."], "starting_state": {"r²SCAN+rVV10": {"a_b_c_A": [5.257, 5.054, 5.079], "volume_per_cation_site_A3": 33.73, "by_element": {"Gd": {"coordination": 6.7, "bond_A": 2.283, "bader_charge_e": 2.2}, "Hf": {"coordination": 6.7, "bond_A": 2.134, "bader_charge_e": 2.73}, "Ta": {"coordination": 6.4, "bond_A": 2.038, "bader_charge_e": 3.03}, "O": {"coordination": 3.3, "bond_A": 2.128, "bader_charge_e": -1.35}}, "mean_anion_shifts_from_fluorite_A": {"tetragonal_along_a": 0.354, "polar_along_c": 0.286, "antipolar_along_c": 0.281}}, "gap_eV": {"r²SCAN+rVV10": 4.09, "HSE06": 5.22}}, "uniform_reversal": {"by the tetragonal structure": {"motion": "The threefold oxygens go back through their fluorite sites, and the same layers end polar.", "barrier_meV_per_formula_unit": {"r²SCAN+rVV10": 52.1, "PBEsol": 49.7, "LDA": 49.9, "HSE06": 46.1}, "polarisation_uC_per_cm2": {"r²SCAN+rVV10": 53.1, "r²SCAN": 50.6, "PBEsol": 53.3, "LDA": 55.8}, "steepest_slope_as_a_field_there_and_back_MV_per_cm": {"r²SCAN+rVV10": [11.7, 13.7], "PBEsol": [11.6, 13.6], "LDA": [12.3, 13.8]}, "reversed_state's_energy_meV_per_formula_unit": {"r²SCAN+rVV10": -3.8, "r²SCAN": -3.9, "PBEsol": -3.3, "LDA": -3.3}, "no_field": "In r²SCAN the band takes another way, or is too irregular for one.", "r²SCAN+rVV10": {"band": "It began as a straight one by the undistorted tetragonal structure, since a band by way of the relaxed tetragonal minimum was higher.", "anions'_mean_travel_against_the_cations_A": 0.571, "effective_charge_of_an_anion_over_that_travel_e": -1.96, "images": {"charge_switched_uC_per_cm2": [0.0, 6.9, 14.3, 23.1, 34.4, 44.1, 55.0, 64.5, 73.7, 84.3, 92.5, 99.3, 106.1], "energy_meV_per_formula_unit": [0.0, 7.0, 24.4, 42.5, 50.3, 46.4, 42.7, 48.6, 52.2, 42.7, 21.4, 3.4, -3.8], "largest_force_left_eV_per_A": 0.07}}, "top": {"r²SCAN+rVV10": {"a_b_c_A": [5.242, 5.089, 5.081], "volume_per_cation_site_A3": 33.89, "by_element": {"Gd": {"coordination": 7.2, "bond_A": 2.313, "bader_charge_e": 2.22}, "Hf": {"coordination": 6.4, "bond_A": 2.129, "bader_charge_e": 2.74}, "Ta": {"coordination": 5.2, "bond_A": 1.981, "bader_charge_e": 3.02}, "O": {"coordination": 3.0, "bond_A": 2.12, "bader_charge_e": -1.35}}, "mean_anion_shifts_from_fluorite_A": {"tetragonal_along_a": 0.293, "polar_along_c": -0.099, "antipolar_along_c": -0.072}}, "gap_eV": {"r²SCAN+rVV10": 4.3, "HSE06": 5.46}}}, "with the layers changing roles": {"motion": "The spacer layers turn polar as the polar ones turn into spacers. Halfway is the Pbcn structure, or the tetragonal one where the antipolar shift vanishes.", "barrier_meV_per_formula_unit": {"r²SCAN+rVV10": 67.5, "r²SCAN": 40.7, "PBEsol": 66.6, "HSE06": 28.8}, "HSE06_along_the_band": {"about": "The r²SCAN+rVV10 top is image 4, where the start is 0. HSE06 was run on each inner image whose r²SCAN+rVV10 energy over the start is positive and exceeds 80% of HSE06's at that top, and its highest counts as its top. Its own path wasn't relaxed.", "energy_by_image_meV_per_formula_unit": {"2": 18.4, "3": 28.8, "4": 24.7, "5": 6.4, "6": -13.3, "7": -8.6, "8": 1.1, "9": 12.2, "10": 9.1}}, "another_way": "In r²SCAN+rVV10 this band keeps an antipolar shift halfway, as the Pbcn structure does. A second band to the same state, begun by the tetragonal structure, has a barrier of 50.7 meV per formula unit. So this route's other values aren't for the lowest way to that state.", "polarisation_uC_per_cm2": {"r²SCAN+rVV10": 52.6, "r²SCAN": 50.0, "PBEsol": 52.9, "LDA": 55.6}, "steepest_slope_as_a_field_there_and_back_MV_per_cm": {"r²SCAN+rVV10": [11.6, 11.9], "r²SCAN": [8.3, 15.8], "PBEsol": [11.2, 11.8]}, "reversed_state's_energy_meV_per_formula_unit": {"r²SCAN+rVV10": -9.4, "r²SCAN": -9.8, "PBEsol": -8.3, "LDA": -7.9}, "no_field": "In LDA the band takes another way, or is too irregular for one.", "antipolar_shift_near_halfway_A": {"r²SCAN+rVV10": 0.37, "r²SCAN": 0.37, "PBEsol": 0.37, "LDA": 0.02}, "r²SCAN+rVV10": {"anions'_mean_travel_against_the_cations_A": 0.568, "effective_charge_of_an_anion_over_that_travel_e": -1.95, "images": {"charge_switched_uC_per_cm2": [0.0, 9.6, 20.3, 31.2, 41.4, 48.2, 52.5, 58.1, 63.8, 73.6, 84.6, 95.6, 105.2], "energy_meV_per_formula_unit": [0.0, 11.5, 36.7, 59.4, 67.6, 61.4, 51.6, 52.4, 53.6, 48.9, 31.0, 4.0, -9.4], "largest_force_left_eV_per_A": 0.07}}, "top": {"r²SCAN+rVV10": {"a_b_c_A": [5.521, 5.032, 5.147], "volume_per_cation_site_A3": 35.75, "by_element": {"Gd": {"coordination": 6.0, "bond_A": 2.267, "bader_charge_e": 2.22}, "Hf": {"coordination": 5.8, "bond_A": 2.089, "bader_charge_e": 2.73}, "Ta": {"coordination": 5.5, "bond_A": 1.976, "bader_charge_e": 3.04}, "O": {"coordination": 2.8, "bond_A": 2.082, "bader_charge_e": -1.35}}, "mean_anion_shifts_from_fluorite_A": {"tetragonal_along_a": 0.468, "polar_along_c": 0.07, "antipolar_along_c": 0.296}}, "gap_eV": {"r²SCAN+rVV10": 4.6, "HSE06": 5.76}}}, "across the cation planes": {"motion": "The threefold oxygens go on through a plane of cations, by the Pbcm structure. That moves charge the opposite way to the other two routes.", "barrier_meV_per_formula_unit": {"r²SCAN+rVV10": 141.0, "r²SCAN": 151.8, "PBEsol": 142.1, "LDA": 140.8, "HSE06": 167.8}, "polarisation_uC_per_cm2": {"r²SCAN+rVV10": 67.5, "r²SCAN": 69.2, "PBEsol": 67.4, "LDA": 67.0}, "steepest_slope_as_a_field_there_and_back_MV_per_cm": {"r²SCAN+rVV10": [16.4, 17.1], "r²SCAN": [17.3, 17.8], "PBEsol": [17.2, 18.0], "LDA": [17.5, 18.6]}, "reversed_state's_energy_meV_per_formula_unit": {"r²SCAN+rVV10": 0.6, "r²SCAN": 0.5, "PBEsol": 0.5, "LDA": 0.6}, "r²SCAN+rVV10": {"anions'_mean_travel_against_the_cations_A": 0.698, "effective_charge_of_an_anion_over_that_travel_e": -2.03, "images": {"charge_switched_uC_per_cm2": [0.0, 7.6, 17.8, 31.3, 48.0, 66.7, 85.7, 102.3, 116.2, 127.1, 134.9], "energy_meV_per_formula_unit": [0.0, 8.7, 38.0, 84.0, 126.3, 140.8, 127.8, 89.8, 41.6, 9.6, 0.6], "largest_force_left_eV_per_A": 0.03}}, "top": {"r²SCAN+rVV10": {"a_b_c_A": [5.271, 4.989, 5.035], "volume_per_cation_site_A3": 33.11, "by_element": {"Gd": {"coordination": 7.0, "bond_A": 2.314, "bader_charge_e": 2.2}, "Hf": {"coordination": 6.3, "bond_A": 2.12, "bader_charge_e": 2.72}, "Ta": {"coordination": 6.0, "bond_A": 2.012, "bader_charge_e": 3.01}, "O": {"coordination": 3.0, "bond_A": 2.105, "bader_charge_e": -1.34}}, "mean_anion_shifts_from_fluorite_A": {"tetragonal_along_a": 0.365, "polar_along_c": 0.625, "antipolar_along_c": 0.626}}, "gap_eV": {"r²SCAN+rVV10": 3.97, "HSE06": 5.06}}}}, "easiest_uniform_route": {"r²SCAN+rVV10": "with the layers changing roles or by the tetragonal structure (within 2 meV)", "note": "r²SCAN+rVV10 counts the second band with the layers changing roles. The other methods have only the first bands."}, "lowest_free_path_found": {"search": "PET-MAD relaxed 14 paths, towards 3 reversed states. The one that was kept, by its r²SCAN+rVV10 top, began as the route by the tetragonal structure, taken as a moving front. It has 2 high summits in PET-MAD, of which r²SCAN+rVV10 refined 1. No path began from the second, lower band with the layers changing roles, which might have led to a lower one.", "barrier_meV_per_formula_unit": {"r²SCAN+rVV10": 32.3, "r²SCAN": 27.6, "PBEsol": 31.1, "HSE06": 22.8}, "r²SCAN+rVV10": {"barrier_eV_per_cell": 1.03, "barrier_over_the_lowest_uniform_one": 0.64, "rows_of_oxygen_at_the_top": {"under a fifth of the way": 0, "on their way": 8, "over four fifths of the way": 0}}, "top": {"r²SCAN+rVV10": {"a_b_c_A": [5.247, 5.091, 5.092], "volume_per_cation_site_A3": 34.0, "by_element": {"Gd": {"coordination": 7.5, "bond_A": 2.332, "bader_charge_e": 2.22}, "Hf": {"coordination": 6.5, "bond_A": 2.134, "bader_charge_e": 2.74}, "Ta": {"coordination": 5.3, "bond_A": 1.971, "bader_charge_e": 3.01}, "O": {"coordination": 3.1, "bond_A": 2.121, "bader_charge_e": -1.35}}, "mean_anion_shifts_from_fluorite_A": {"tetragonal_along_a": 0.289, "polar_along_c": -0.047, "antipolar_along_c": 0.072}}, "gap_eV": {"r²SCAN+rVV10": 4.3, "HSE06": 5.45}}}, "changes": {"from": "HfO2, stress-free", "the barrier to uniform reversal by the tetragonal structure, in meV per formula unit": {"r²SCAN+rVV10": -33.5, "PBEsol": -30.1, "LDA": -29.0, "HSE06": -34.1, "methods_agree_on_the_sign": "yes among these, but there is no value in r²SCAN"}, "the barrier to uniform reversal with the layers changing roles, in meV per formula unit": {"r²SCAN+rVV10": -25.3, "r²SCAN": -24.8, "PBEsol": -23.7, "HSE06": -23.2, "methods_agree_on_the_sign": "yes among these, but there is no value in LDA"}, "the barrier to uniform reversal across the cation planes, in meV per formula unit": {"r²SCAN+rVV10": -26.7, "r²SCAN": -30.2, "PBEsol": -28.4, "LDA": -25.4, "HSE06": -32.3, "methods_agree_on_the_sign": "yes"}, "the barrier on the lowest free path found, in meV per formula unit": {"r²SCAN+rVV10": -28.6, "r²SCAN": -37.8, "PBEsol": -28.9, "methods_agree_on_the_sign": "yes among these, but there is no value in LDA", "note": "The two paths lead to different reversed states, by different routes, which the methods can rank differently."}, "the polarisation that reverses by the tetragonal structure, in μC/cm²": {"r²SCAN+rVV10": -0.8, "r²SCAN": -1.6, "PBEsol": -1.1, "LDA": -1.1, "methods_agree_on_the_sign": "yes"}, "the polarisation that reverses across the cation planes, in μC/cm²": {"r²SCAN+rVV10": -0.7, "r²SCAN": -0.1, "PBEsol": -0.3, "LDA": -0.4, "methods_agree_on_the_sign": "too close to tell"}}, "r²SCAN+rVV10_structure_at_the_top_by_the_tetragonal_structure": {"cell_A": [[10.485, 0.0, 0.0], [0.0, 10.178, 0.0], [0.0, 0.0, 10.163]], "fractional_positions": {"Gd": "0.9981 0.9967 0.0235; 0.5001 0.2470 0.2701; 0.5044 0.5035 0.5261; 0.7511 0.7481 0.0191", "Hf": "0.9944 0.0054 0.5247; 0.9990 0.2465 0.2758; 0.0112 0.2478 0.7749; 0.0000 0.4939 0.0261; 0.0027 0.5060 0.5224; 0.0002 0.7555 0.2774; 0.0124 0.7426 0.7759; 0.2585 0.9957 0.2701; 0.2537 0.0064 0.7768; 0.2414 0.2413 0.0292; 0.2444 0.2468 0.5236; 0.2606 0.5007 0.7773; 0.2450 0.7395 0.0303; 0.2419 0.7577 0.5254; 0.4998 0.0031 0.0221; 0.4943 0.0008 0.5234; 0.5008 0.2469 0.7729; 0.4986 0.5008 0.0245; 0.5050 0.7535 0.2729; 0.7568 0.0054 0.2759; 0.7583 0.0043 0.7782; 0.7453 0.2467 0.0265; 0.7406 0.2365 0.5309; 0.7466 0.7562 0.5211", "Ta": "0.2626 0.5028 0.2839; 0.5015 0.7521 0.7809; 0.7623 0.5079 0.2799; 0.7648 0.4957 0.7680", "O": "0.1465 0.1136 0.1541; 0.0994 0.1337 0.4031; 0.1478 0.1157 0.6437; 0.1160 0.1277 0.8905; 0.0828 0.3463 0.1259; 0.1584 0.3799 0.3821; 0.0935 0.3641 0.6318; 0.1634 0.3710 0.8884; 0.1620 0.5922 0.1459; 0.1052 0.6265 0.3954; 0.1563 0.6177 0.6476; 0.1045 0.6205 0.9048; 0.1085 0.8442 0.1420; 0.1508 0.8789 0.3912; 0.0866 0.8624 0.6333; 0.1609 0.8643 0.8848; 0.3871 0.1190 0.1399; 0.3484 0.1202 0.4038; 0.3979 0.1338 0.6471; 0.3577 0.1287 0.8976; 0.3334 0.3889 0.1357; 0.3917 0.3923 0.3805; 0.3421 0.3806 0.6399; 0.4156 0.3890 0.8805; 0.4043 0.6266 0.1504; 0.3459 0.6368 0.3912; 0.4015 0.6486 0.6570; 0.3543 0.6325 0.8981; 0.3496 0.8763 0.1346; 0.4045 0.8797 0.3863; 0.3351 0.8967 0.6298; 0.4069 0.8806 0.8781; 0.6474 0.1031 0.1389; 0.6115 0.1248 0.4084; 0.6438 0.1020 0.6474; 0.6055 0.1340 0.8988; 0.5884 0.3492 0.1064; 0.6715 0.3807 0.3849; 0.6074 0.3494 0.6417; 0.6719 0.3851 0.8812; 0.6535 0.5920 0.1493; 0.6158 0.6344 0.3889; 0.6684 0.6131 0.6551; 0.5926 0.6306 0.8925; 0.5916 0.8600 0.1327; 0.6524 0.8781 0.3884; 0.5775 0.8421 0.6276; 0.6417 0.8792 0.8728; 0.8839 0.1438 0.1532; 0.8560 0.1285 0.4010; 0.8965 0.1423 0.6464; 0.8549 0.1291 0.8958; 0.8325 0.3934 0.1400; 0.9144 0.3932 0.3799; 0.8474 0.3938 0.6346; 0.9131 0.3731 0.8889; 0.9101 0.6220 0.1559; 0.8527 0.6280 0.3983; 0.9088 0.6410 0.6392; 0.8589 0.6073 0.8856; 0.8555 0.8814 0.1556; 0.9030 0.8777 0.3955; 0.8306 0.9028 0.6230; 0.8965 0.8683 0.8707"}}, "notes_on_the_results": {"doubts": ["In r²SCAN the band by the tetragonal structure settled on another way than in r²SCAN+rVV10, so its top (47.0 meV per formula unit) isn't counted as this route's barrier.", "In LDA the band with the layers changing roles settled on another way than in r²SCAN+rVV10, so its top (50.8 meV per formula unit) isn't counted as this route's barrier.", "In LDA no saddle was found near the free path's top, so it has no value there."]}, "run_times": ["tighter r²SCAN+rVV10 relaxations of the phases in our DFT code, 14 runs (96 atoms): 59 to 201 s each on 8 vCPUs (AMD EPYC, Intel Xeon).", "one route's r²SCAN+rVV10 relaxations and elastic bands in our DFT code, with starts and steps from PET-MAD, 5 runs (96 atoms): 1,042 to 1,848 s each on 8 vCPUs (AMD EPYC).", "a search for paths with PET-MAD, and its r²SCAN+rVV10 saddles in our DFT code, 2 runs (96 atoms): 1,752 to 2,313 s each on 16 vCPUs (AMD EPYC).", "r²SCAN+rVV10 single points in our DFT code, with a search for lower electronic states and Bader charges (96 atoms): 1,229 s on 16 vCPUs (AMD EPYC).", "the phases, bands and saddle relaxed again in r²SCAN, in our DFT code, with steps from PET-MAD (96 atoms): 5,424 s on 8 vCPUs (AMD EPYC).", "tighter r²SCAN relaxations of the phases in our DFT code (96 atoms): 773 s on 8 vCPUs (Intel Xeon).", "r²SCAN single points in our DFT code, with a search for lower electronic states (96 atoms): 625 s on 16 vCPUs (AMD EPYC).", "the phases, bands and saddle relaxed again in PBEsol, in our DFT code, with steps from PET-MAD (96 atoms): 1,649 s on 8 vCPUs (AMD EPYC).", "tighter PBEsol relaxations of the phases in our DFT code (96 atoms): 208 s on 8 vCPUs (AMD EPYC).", "PBEsol single points in our DFT code, with a search for lower electronic states (96 atoms): 393 s on 16 vCPUs (Intel Xeon).", "the phases, bands and saddle relaxed again in LDA, in our DFT code, with steps from PET-MAD (96 atoms): 3,601 s on 8 vCPUs (AMD EPYC).", "tighter LDA relaxations of the phases in our DFT code (96 atoms): 253 s on 8 vCPUs (Intel Xeon).", "LDA single points in our DFT code, with a search for lower electronic states (96 atoms): 351 s on 16 vCPUs (AMD EPYC).", "HSE06 single points in our DFT code, with a search for lower electronic states (96 atoms): 84 s on one H200.", "r²SCAN+rVV10 single points in our DFT code, with a search for lower electronic states and Berry phases (96 atoms): 1,541 s on 16 vCPUs (AMD EPYC).", "r²SCAN single points in our DFT code, with a search for lower electronic states and Berry phases (96 atoms): 2,258 s on 16 vCPUs (AMD EPYC).", "PBEsol single points in our DFT code, with a search for lower electronic states and Berry phases (96 atoms): 1,155 s on 16 vCPUs (AMD EPYC).", "LDA single points in our DFT code, with a search for lower electronic states and Berry phases (96 atoms): 1,533 s on 16 vCPUs (Intel Xeon).", "r²SCAN+rVV10 single points in our DFT code, with a search for lower electronic states, 3 runs (96 atoms): 159 to 220 s each on 16 vCPUs (AMD EPYC, Intel Xeon).", "HSE06 single points in our DFT code, with a search for lower electronic states (96 atoms): 87 s on one H100."]}